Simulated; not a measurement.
{"formula": "SnGeO4", "space_group": "Cmmm", "property": "point defect", "of": {"defect": "Ge on Sn's site"}, "method": {"name": "HSE06 supercell at one k-point, with the atoms held where r²SCAN left them after a search in PBEsol, and corrected for its size", "program": "VASP 6.6.1, with our DFT code for the band gap and the permittivities, and pydefect 0.10.1 for the correction", "known_error": "This sort of defect wasn't checked systematically, but donors' levels deeper than 0.1 eV were 0.3 eV from measured ones on average, and anion vacancies' 0.5 eV; it binds localised holes less deeply than our study in r²SCAN, by up to 2 eV in the widest gaps."}, "notes": ["Charges from +2 to −2 were calculated, in a supercell of 78 atoms whose images lie 9.7 Å apart. There, at one mean-value k-point, away from Γ, VASP relaxed 13 defect structures with PBEsol, and then, with r²SCAN, the best at each charge that the defect held. A relaxation stops, often at its first step in the second functional, once it is predicted to gain under 4 meV more in the first or 8 meV in the second, and that gain is counted. One that runs out of steps may have up to 50 meV left. The size correction (after Kumagai and Oba) uses a static permittivity of 11.7 to 13.8 by axis.", "An electron that might trap itself beside it wasn't sought. Only the nearest neighbours are listed, so longer bonds may be left out.", "The remaining notes are on the crystal's structure and ground state.", "The gap of an oxide of Zn, Cd, In or tetravalent Sn in r²SCAN is often half the real one."], "caution": "Some of these results are doubtful; see the notes after them.", "values": {"host_band_gap_eV": 2.97, "stable_charges": [1, 0], "transition_levels": [{"charges": "+1/0", "above_valence_band_eV": 0.33, "below_conduction_band_eV": 2.64}]}, "structure": {"cell": {"a": 6.428, "b": 6.545, "c": 3.043}, "sites": [["Sn", "2a", 0, 0, 0], ["Ge", "2c", 0.5, 0, 0.5], ["O", "4h", 0.2084, 0, 0.5], ["O", "4i", 0, 0.3166, 0]], "relaxed_in": "r²SCAN", "starting_structure": "a calculated one from the Open Quantum Materials Database"}, "ground_state": {"method": "r²SCAN", "program": "our DFT code", "energy_above_hull_meV_per_atom": 51, "magnetic_order": "none"}, "notes_on_the_results": {"notes": ["VASP then ran HSE06 on two of the defect's structures and on the perfect cell, with the atoms held. Those are the states that were stable in r²SCAN or might become so, and the hybrid hasn't tested any other charge. The valence-band top is the perfect cell's highest level, moved by r²SCAN's step from its k-point to the true top, and the gap of 3.0 eV is HSE06's by our DFT code. These values leave out spin–orbit coupling, which hardly changes the ground state's gap.", "As the Fermi level rises through the gap, the defect's charge goes from +1 to 0. (+1/0) lies 0.33 eV above the valence-band top and 2.64 eV below the conduction-band bottom. No negative state was found to be stable in the gap.", "Counting from the valence-band top, the study from r²SCAN's energies, in the same gap, has (+1/0) at 0.58 eV. That study's energy at a charge of +1 isn't plain r²SCAN's, whose self-interaction tends to spread a carrier. The trapped hole's energy is taken from its orbital, as calculated in the same structure without that carrier.", "At a charge of 0, it has 6 O at 1.91 to 1.97 Å, where Sn had 6 O at 2.03 to 2.07 Å. At a charge of +1, with one unpaired electron and 81% of the atoms' spin on one O, it has 6 O at 1.86 to 2.10 Å, where Sn had 6 O at 2.03 to 2.07 Å.", "With self-interaction taken out, the study in r²SCAN traps a hole 0.58 eV from the valence-band top, at a charge of +1. Methods can differ by half an eV or more on such a carrier, even on one structure.", "HSE06 often makes so wide a gap too narrow, by a few tenths of an eV or, in the widest, by over 2 eV, so levels may lie further from one edge or both than is given, and one just inside the true gap may be missed."]}, "run_times": {"this_property": ["Our DFT code, r²SCAN single point (6 atoms, 128 k-points): 4 s on 4 vCPUs (Intel Xeon 6975P-C).", "Our DFT code, HSE06 single point (6 atoms, 128 k-points): 8 s on 16 vCPUs (Intel Xeon).", "Our DFT code, r²SCAN single point with band energies (6 atoms, 432 k-points, bands at 4 k-points): 6 s on 4 vCPUs (Intel Xeon 6975P-C).", "Our DFT code, r²SCAN DFPT Γ-point phonons, permittivity and Born charges with their ground state (6 atoms, 216 k-points, further k-points of its own for the field's response): 48 s on 4 vCPUs (Intel Xeon 6975P-C).", "pydefect, finite-size charge corrections, 17 runs: 2 to 3 s each on 4 vCPUs, summing to 41 s.", "Its runs, timed or not, include those on the perfect crystal, and the semilocal search for the defect's structures."]}}